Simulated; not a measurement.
{"formula": "LaZn3As3", "space_group": "Pnma", "property": "point defect", "of": {"defect": "Zn on As's site", "site": ["As", "4c", 0.138, 0.25, 0.5664]}, "method": {"name": "r²SCAN supercell at one k-point, searched from several starting structures in PBEsol, corrected for its size, and set against HSE06's band edges", "program": "VASP 6.6.1, with our DFT code for the band edges and the permittivity, and pydefect 0.10.1 for the correction"}, "notes": ["Charges from +3 to −3 were calculated, in a supercell of 84 atoms whose images lie 11.6 Å apart. There, at one mean-value k-point, away from Γ, VASP relaxed 24 defect structures with PBEsol, and then, with r²SCAN, the best at each charge that the defect held. A relaxation stops, often at its first step in the second functional, once it is predicted to gain under 4 meV more in the first or 8 meV in the second, and that gain is counted. One that runs out of steps may have up to 50 meV left. The size correction (after Kumagai and Oba) uses a static permittivity of 23 to 32 by axis, from our DFT code's perturbation theory with r²SCAN. That functional gives this crystal a direct gap of only 0.50 eV, so the permittivity is a rough one, from a coarse k-mesh that avoids the points of high symmetry. Of three sites it is on the one that is lowest at a charge of −3, by 0.17 and 0.71 eV in PBEsol. Its other charges were started only there, and on another site its levels may differ."], "caution": "Some of these results are doubtful; see the notes after them.", "values": {"host_band_gap_eV": 0.44, "stable_charges": [1, 0], "transition_levels": [{"charges": "+1/0", "above_valence_band_eV": 0.35, "below_conduction_band_eV": 0.09}], "formation_energy_with_fermi_level_at_valence_band_top_eV": {"+3": 1.66, "+2": 1.41, "+1": 1.28, "0": 1.63, "-1": 2.14, "-3": 3.83}, "formation_energy_with_fermi_level_in_mid_gap_eV": 1.5, "growth_for_these_energies": {"favours_the_defect": "most", "chemical_potentials_from_elements_at_0_K_eV": {"Zn": -0.03, "As": -0.63}, "in_equilibrium_with": ["solid LaAs from the Materials Project", "solid LaZn₁₃ from the Materials Project"]}, "opposite_growth": {"chemical_potentials_from_elements_at_0_K_eV": {"Zn": -0.34, "As": -0.16}, "in_equilibrium_with": ["solid LaAs from the Materials Project", "solid ZnAs₂ from the Materials Project"], "adds_to_formation_energy_eV": 0.78}, "unpaired_electrons": {"+1": 0, "0": 1}}, "structure": {"cell": {"a": 12.613, "b": 4.1, "c": 11.563}, "sites": [["La", "4c", 0.1622, 0.25, 0.0602], ["Zn", "4c", 0.0511, 0.25, 0.7655], ["Zn", "4c", 0.2211, 0.25, 0.3485], ["Zn", "4c", 0.4339, 0.25, 0.9643], ["As", "4c", 0.138, 0.25, 0.5664], ["As", "4c", 0.3543, 0.25, 0.7634], ["As", "4c", 0.4139, 0.25, 0.382]], "relaxed_in": "r²SCAN", "starting_structure": "a measured one from the Crystallography Open Database"}, "ground_state": {"method": "r²SCAN", "program": "our DFT code", "energy_above_hull_meV_per_atom": 0, "magnetic_order": "none"}, "notes_on_the_results": {"notes": ["Aligned by the mean electrostatic potential, HSE06's valence-band top lies 0.08 eV below r²SCAN's, and its conduction-band bottom 0.02 eV above r²SCAN's, whose gap is 0.35 eV with the supercell's settings. Unless it is said below, a deep level stays put while those edges move, so its depth changes by that edge's shift.", "No negative state was found to be stable in the gap (though the crossing (0/−1) lies only 0.06 eV inside the conduction band).", "At a charge of 0, with one unpaired electron and 43% of the atoms' spin on three Zn and one La, it has 5 Zn at 2.53 to 2.59 Å, 1 As at 2.77 Å and 2 La at 3.28 Å, where As had 5 Zn at 2.53 to 2.73 Å and 2 La at 3.25 Å, and lies 0.3 Å off the site. At a charge of +1, it has 5 Zn at 2.52 to 2.77 Å, 1 As at 2.78 Å and 2 La at 3.32 to 3.39 Å, where As had 5 Zn at 2.53 to 2.73 Å and 2 La at 3.25 Å, and lies 0.3 Å off the site.", "Much of the conduction-band bottom lies on La, whose 4f levels r²SCAN misplaces, so the defect's levels are less sure than usual. Not every starting structure settled in the search for a distortion that traps an electron at a charge of +1, so a lower state at a charge of 0 may have been missed.", "At a charge of +3, +2 and −3, where it isn't stable, the last carriers may be the band's own, which only so small a cell holds near the defect. Only the nearest neighbours are listed, so longer bonds may be left out.", "Another form of this crystal is 3 meV per atom lower, so this one may be unstable to a distortion that this supercell can't hold.", "The remaining notes are on the crystal's structure and ground state.", "In r²SCAN, a gap as narrow as this crystal's is often half the real one, or less."], "on_the_method": {"known_error": "This sort of defect wasn't checked systematically, but donors' levels deeper than 0.1 eV were 0.4 eV from measured ones on average, and anion vacancies' 0.6 eV; formation energies were 0.5 eV off for Schottky and Frenkel pairs, nearly all in halides, and a like calculation of neutral oxygen vacancies was 0.8 eV off."}}, "run_times": {"this_property": ["Our DFT code, r²SCAN single point (28 atoms, 20 k-points): 16 s on 4 vCPUs (Intel Xeon 6975P-C).", "Our DFT code, HSE06 single point with band energies (28 atoms, 24 k-points, bands at 1 k-point): 7.1 min on 32 vCPUs (Intel Xeon).", "Our DFT code, r²SCAN single point with band energies (28 atoms, 32 k-points, bands at 4 k-points): 42 s on 4 vCPUs (Intel Xeon).", "Our DFT code, r²SCAN DFPT permittivity and Born charges with their ground state (28 atoms, 12 k-points): 12 min on 16 vCPUs (Intel Xeon).", "Our DFT code, r²SCAN DFPT Γ-point phonons with their ground state (28 atoms, 12 k-points): 39 min on 16 vCPUs (Intel Xeon).", "pydefect, finite-size charge corrections, 27 runs: 2 to 3 s each on 4 vCPUs (AMD EPYC), summing to 60 s.", "Its runs, timed or not, include those on the perfect crystal, and any on an element, but not those behind its hull of competing phases."]}}